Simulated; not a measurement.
{"formula": "Sc6Co5Al", "space_group": "Immm", "property": "electric field gradients and quadrupole couplings", "method": {"name": "r²SCAN", "program": "dft", "known_error": "In our tests on 74 crystals, none a known magnet or with a U, 83 quadrupole couplings lay typically 10% from the measured ones, but small ones can be far off, and in four salts with nearly degenerate d orbitals Fe's Mössbauer splittings were mostly 1.6 to 3 times too large."}, "notes": ["The gradients are for atoms at rest. Vzz is the tensor's principal value of largest size. A coupling is the size of eQVzz/h, for the isotope's tabulated quadrupole moment Q (Stone, IAEA, INDC(NDS)-0833, 2021). A site's number counts its element's sites in the structure's order.", "The gradients are those of the magnetic state, whose order, uneven filling of the orbitals or slight distortion can give a site a gradient or an asymmetry that the structure's symmetry forbids. Where it makes a site's atoms differ, the largest is given. An NQR line leaves out the hyperfine field of that order, which would split it.", "The remaining notes are on the crystal's structure and ground state.", "r²SCAN puts the magnetic metals Cr, Fe and Co too low in energy beside many of their compounds, so one that has been made can seem unstable, most of all where that element is among its competing phases.", "r²SCAN can give a metal moments that are too large, or that the real one lacks, and can choose the wrong order."], "caution": "Some of these results are doubtful; see the notes after them.", "values": {"sites": {"Sc1": {"Vzz_1e21_V_per_m2": 0.53, "asymmetry": 0.57, "isotope": "45Sc", "quadrupole_coupling_size_MHz": 2.84, "highest_NQR_line_MHz": 0.588}, "Sc2": {"Vzz_1e21_V_per_m2": 0.43, "asymmetry": 0.2, "isotope": "45Sc", "quadrupole_coupling_size_MHz": 2.29, "highest_NQR_line_MHz": 0.489}, "Co1": {"Vzz_1e21_V_per_m2": 1.51, "asymmetry": 0.67, "isotope": "59Co", "quadrupole_coupling_size_MHz": 15.3, "highest_NQR_line_MHz": 3.12}, "Co2": {"Vzz_1e21_V_per_m2": -0.41, "asymmetry": 0.88, "isotope": "59Co", "quadrupole_coupling_size_MHz": 4.14, "highest_NQR_line_MHz": 0.813}, "Co3": {"Vzz_1e21_V_per_m2": 0.69, "asymmetry": 0.45, "isotope": "59Co", "quadrupole_coupling_size_MHz": 6.96, "highest_NQR_line_MHz": 1.46}, "Al": {"Vzz_1e21_V_per_m2": 0.39, "asymmetry": 0.43, "Vzz_axis": "along b", "isotope": "27Al", "quadrupole_coupling_size_MHz": 1.38, "highest_NQR_line_MHz": 0.399}}}, "structure": {"cell": {"a": 4.519, "b": 6.451, "c": 13.529}, "sites": [["Sc", "4g", 0, 0.2315, 0], ["Sc", "8l", 0, 0.2588, 0.3273], ["Co", "2b", 0, 0.5, 0.5], ["Co", "4i", 0, 0, 0.1668], ["Co", "4j", 0.5, 0, 0.3404], ["Al", "2c", 0.5, 0.5, 0]], "relaxed_in": "r²SCAN", "starting_structure": "a calculated one from the Alexandria database"}, "ground_state": {"method": "r²SCAN", "program": "dft", "energy_above_hull_meV_per_atom": 26, "magnetic_order": "ferromagnetic"}, "notes_on_the_results": {"notes": ["By Löwdin's projections, Al's p orbital along the axis of Vzz holds 0.96 electrons, and the two across it 1.00 each on average. These counts move charge from anions to cations, so they compare only between sites with like neighbours, and to about 0.03 electron. In our tests an imbalance of under 0.2 electron followed the gradient poorly.", "At Sc1, Sc2, Co1, Co2 and Co3, a coarser mesh of k-points may change the gradient by up to a quarter, or by 0.04 × 10²¹ V/m² where it is small.", "Where the asymmetry is near 1, Vzz's sign and axis say little."]}, "run_times": {"this_property": ["r²SCAN single point with electric field gradients, 2 runs (12 atoms, spin-polarised): 49 s (480 k-points) and 85 s (960 k-points) on 16 vCPUs (AMD EPYC).", "r²SCAN single point (12 atoms, 576 k-points, spin-polarised): 63 s on 16 vCPUs (AMD EPYC).", "Together these used 53 vCPU-minutes."]}}